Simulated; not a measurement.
{"formula": "TiFeAs", "space_group": "P-62m", "property": "orbital make-up of the electronic states", "method": {"name": "r²SCAN, with Löwdin's projections of the states", "program": "our DFT code", "known_error": "In our tests on 61 crystals, our DFT code and VASP agreed within 0.05 eV on a centre and 1 point on a share nine times in ten, but another choice of orbitals often changes a share by 10 to 60% of itself, and typically moves a centre by 0.1 eV, or by 0.3 for an early metal's d and 0.7 for a metal's p."}, "notes": ["Our DFT code projects the states on free atoms' orbitals, made orthogonal by Löwdin's method, and our own script averages over energy, so counts and shares are approximate.", "A shell's centre is the mean energy of the middle 80% of its filled states, over all its element's atoms, and its marks are the means around their 10% and 90% points. Its count includes its share of the bonds, so a formally empty shell has one too.", "Energies are from the Fermi level, and states are counted down to −12 eV, or −17 for Ti 3d, As 4s and As 4p. A shell may have gaps between its marks, so its centre is a mean and needn't be a level. Weight in a distant band can pull a mark far out, and the centre too.", "Densities of states are of both spins, and are converged to about 5%, except beside narrow peaks and in dips. Those at the Fermi level are averaged over about 0.1 eV, so beside a steep edge they take in its tail.", "The rest of the states lies in shells that aren't named, such as most elements' outer s, or in no orbital, as between the atoms. Most metals' empty p shells aren't projected on, so their neighbours' counts and shares take in part of that weight.", "The remaining notes are on the crystal's structure and ground state.", "r²SCAN puts the magnetic metals Cr, Fe and Co too low in energy beside many of their compounds, so one that has been made can seem unstable, most of all where that element is among its competing phases.", "r²SCAN can give a metal moments that are too large, or that the real one lacks, and can choose the wrong order."], "caution": "The crystal's structure or ground state is in some doubt; see the notes after the results.", "structure": {"cell": {"a": 6.434, "c": 3.493}, "sites": [["Ti", "3f", 0.4066, 0, 0], ["Fe", "3g", 0.7438, 0, 0.5], ["As", "1a", 0, 0, 0], ["As", "2d", "1/3", "2/3", 0.5]], "relaxed_in": "r²SCAN", "starting_structure": "a calculated one from the Materials Project"}, "values": {"filled_shells": {"Ti 3d": {"electrons_per_atom": 3.1, "centre_eV": -2.5, "lower_mark_eV": -6.3, "upper_mark_eV": -0.6}, "Fe 3d": {"electrons_per_atom": 6.9, "centre_eV": -2.57, "lower_mark_eV": -4.9, "upper_mark_eV": -0.9}, "As 4s": {"electrons_per_atom": 1.5, "centre_eV": -12.86, "lower_mark_eV": -13.7, "upper_mark_eV": -10.3}, "As 4p": {"electrons_per_atom": 3.9, "centre_eV": -5.1, "lower_mark_eV": -7.0, "upper_mark_eV": -2.6}}, "states_at_the_fermi_level_per_eV_per_atom": 0.48, "mean_states_per_eV_per_atom_in_ranges_from_the_fermi_level": {"−1.5 to 0 eV": 0.62, "−0.3 to 0 eV": 0.31, "0 to 0.3 eV": 0.6, "0 to 1.5 eV": 1.05}, "shares_at_the_fermi_level_percent": {"Ti 3d": 54, "Fe 3d": 35, "As 4p": 5, "the rest": 6}, "states_at_the_fermi_level_per_eV_per_atom_of_its_element": {"Ti 3d": 0.77, "Fe 3d": 0.5, "As 4s": 0.005, "As 4p": 0.072}}, "ground_state": {"method": "r²SCAN", "program": "our DFT code", "energy_above_hull_meV_per_atom": 28, "magnetic_order": "antiferromagnetic"}, "notes_on_the_results": {"notes": ["Within 1.5 eV of the Fermi level the density of states, per eV and atom and averaged over about 0.1 eV, is highest (1.69) at +1.40 eV. Within 1.5 eV of the Fermi level it is lowest (0.25) at −0.20 eV.", "The remaining notes are on the crystal's structure and ground state.", "A non-collinear magnetic order, of which none was calculated, is likely to be lower.", "In its magnetic order, a distortion shifts atoms by up to 0.02 Å, which is averaged out in the structure that is given."]}, "run_times": {"this_property": ["Our DFT code, r²SCAN single point with density of states (18 atoms, 240 k-points, 1,140-point k-mesh for the density of states, spin-polarised): 2.7 min on 16 vCPUs (AMD EPYC)."]}}